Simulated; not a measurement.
{"formula": "Cs3NaPu2I9", "space_group": "C2/m", "property": "electric field gradients and quadrupole couplings", "method": {"name": "r²SCAN+U (U = 1 eV on Pu)", "program": "dft", "known_error": "In our tests on 74 crystals, none a known magnet or with a U, 83 quadrupole couplings lay typically 10% from the measured ones, but small ones can be far off, and in four salts with nearly degenerate d orbitals Fe's Mössbauer splittings were mostly 1.6 to 3 times too large."}, "notes": ["The gradients are for atoms at rest. Vzz is the tensor's principal value of largest size. A coupling is the size of eQVzz/h, for the isotope's tabulated quadrupole moment Q (Stone, IAEA, INDC(NDS)-0833, 2021). A site's number counts its element's sites in the structure's order.", "Spin–orbit coupling is left out, which can move the gradients at and beside Pu and I. In our tests it moved some heavy elements' by next to nothing, and Bi's in Bi₂Se₃ by over half.", "The gradients are those of the magnetic state, whose order, uneven filling of the orbitals or slight distortion can give a site a gradient or an asymmetry that the structure's symmetry forbids. Where it makes a site's atoms differ, the largest is given. An NQR line leaves out the hyperfine field of that order, which would split it.", "The remaining notes are on the crystal's structure and ground state.", "In our tests, r²SCAN+U put plutonium's dihalides, Pu₂Cl₅ and Pu₂Br₅ 40 to 110 meV per atom below mixtures of the metal and the trihalide. That is doubtful, since a study of the phase diagram of Pu and PuCl₃ found no lower chloride (Los Alamos report LADC-5728).", "The ground state's moments on plutonium are the spins alone, without the orbital moments that spin–orbit coupling brings. The real moments on plutonium, and their order, may be quite different, and in many such metals they vanish.", "r²SCAN+U can choose the wrong magnetic order, or give one to a crystal that really has none."], "caution": "Some of these results are doubtful; see the notes after them.", "values": {"sites": {"Cs1": {"Vzz_1e21_V_per_m2": -2.67, "asymmetry": 0.08, "isotope": "133Cs", "quadrupole_coupling_size_MHz": 0.221, "highest_NQR_line_MHz": 0.047}, "Cs2": {"Vzz_1e21_V_per_m2": 1.15, "asymmetry": 0.03, "isotope": "133Cs", "quadrupole_coupling_size_MHz": 0.096, "highest_NQR_line_MHz": 0.02}, "Na": {"Vzz_1e21_V_per_m2": -0.2, "asymmetry": 0.16, "isotope": "23Na", "quadrupole_coupling_size_MHz": 0.494, "highest_NQR_line_MHz": 0.248}, "Pu": {"Vzz_1e21_V_per_m2": null}, "I1": {"Vzz_1e21_V_per_m2": 13.5, "asymmetry": 0.14, "Vzz_axis": "towards a neighbouring Pu", "isotope": "127I", "quadrupole_coupling_size_MHz": 224, "highest_NQR_line_MHz": 66.9}, "I2": {"Vzz_1e21_V_per_m2": 16.0, "asymmetry": 0.18, "Vzz_axis": "towards a neighbouring Pu", "isotope": "127I", "quadrupole_coupling_size_MHz": 266, "highest_NQR_line_MHz": 79.4}, "I3": {"Vzz_1e21_V_per_m2": 9.14, "asymmetry": 0.08, "Vzz_axis": "along its bonds to Na and Pu", "isotope": "127I", "quadrupole_coupling_size_MHz": 152, "highest_NQR_line_MHz": 45.6}, "I4": {"Vzz_1e21_V_per_m2": 9.98, "asymmetry": 0.06, "Vzz_axis": "along its bonds to Na and Pu", "isotope": "127I", "quadrupole_coupling_size_MHz": 166, "highest_NQR_line_MHz": 49.8}}}, "structure": {"cell": {"a": 15.271, "b": 8.862, "c": 10.89, "beta": 90.26}, "sites": [["Cs", "2a", 0, 0, 0], ["Cs", "4i", 0.3304, 0, 0.3499], ["Na", "2c", 0, 0, 0.5], ["Pu", "4i", 0.3304, 0, 0.8243], ["I", "2b", 0, 0.5, 0], ["I", "4e", 0.25, 0.25, 0], ["I", "4i", 0.1518, 0, 0.6877], ["I", "8j", 0.095, 0.2484, 0.343]], "relaxed_in": "r²SCAN+U (U = 1 eV on Pu)", "starting_structure": "a calculated one from the Alexandria database"}, "ground_state": {"method": "r²SCAN+U", "program": "dft", "energy_above_hull_meV_per_atom": 0, "magnetic_order": "ferromagnetic", "kind_of_order_is_decided_in_this_method": false}, "notes_on_the_results": {"notes": ["In 10²¹ V/m², Vzz comes out as −4.44 (asymmetry 0.52) at Pu. That isn't given as a value, since the f shell may be partly filled, and this calculation can't be relied on for which of its orbitals are filled.", "By Löwdin's projections, I1's p orbital along the axis of Vzz holds 1.70 electrons, and the two across it 1.82 each on average; I2's p orbital along the axis of Vzz holds 1.68 electrons, and the two across it 1.82 each on average; I4's p orbital along the axis of Vzz holds 1.76 electrons, and the two across it 1.83 each on average. These counts move charge from anions to cations, so they compare only between sites with like neighbours, and to about 0.03 electron. In our tests an imbalance of under 0.2 electron followed the gradient poorly.", "At Cs1, Cs2 and Na, a coarser mesh of k-points may change the gradient by up to a quarter, or by 0.04 × 10²¹ V/m² where it is small.", "The remaining notes are on the crystal's structure and ground state.", "The crystal's relaxation began in space group P-3m1 with 15 atoms in the primitive cell, and didn't keep that symmetry.", "The magnetic order is undecided, since the lowest states are too close to rank with confidence.", "The electrons with a U may settle in several states, and this is the lowest that a search found in this cell. An order of f orbitals can distort a crystal far more here than it really does.", "The ground state's Fermi level lies less than 0.1 eV above a gap of about 0.9 eV, with 1 electron between them for every 15 atoms, and about 0.1 eV below a gap of about 0.6 eV, with 1 hole between them for every 15 atoms.", "The crystal comes out as a metal with its U, which suits insulators: a U favours moments, and an order of charges or orbitals that would open a gap can be missed."]}, "run_times": {"this_property": ["r²SCAN+U single point with electric field gradients, 2 runs (15 atoms, spin-polarised): 4.0 min (144 k-points) and 5.3 min (240 k-points) on 16 vCPUs (Intel Xeon).", "r²SCAN+U single point (15 atoms, 256 k-points, spin-polarised): 6.7 min on 16 vCPUs (Intel Xeon).", "Together these used 4.3 vCPU-hours."]}}